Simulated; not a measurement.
{"reaction": "Mo(NtBu)2(OH)2 → Mo(NtBu)2(OH) + OH", "what": "Loss of OH from bis(tert-butylimido)dihydroxomolybdenum as a radical, in the gas", "ligands": {"NtBu": "tert-butylimido", "OH": "hydroxo"}, "about": "Each species is calculated as one uncharged molecule in vacuum, in its lowest form found, whatever its form in a real solid, liquid or vapour. Molecules are chosen to fill series, and some have never been made.", "series": ["Loss of X from Mo(NtBu)2X2 as a radical, in the gas"], "method": {"program": "The DFT code, in Gaussian basis sets, with all electrons and scalar relativity (X2C).", "structures": "Shapes, conformers and spins were searched with the learned potential OrbMol-v2. The lowest few of each spin were then relaxed in PBE0-D3(BJ), which also gave the harmonic vibrations. That used x2c-TZVPPall on C and H, and the energies' basis on other atoms.", "energies": "Single points on those structures, each with a search for lower electronic states, in x2c-TZVPPall (quadruple zeta from K on) with added diffuse functions, and with no counterpoise correction. Open shells are unrestricted, and so is a singlet where that lowers it. Each species has the spin that is lowest in ωB97M-V, which is the main method. ωB97M(2) is a double hybrid. Its second-order term can fail badly for a partly filled d shell, above all in the first row.", "CCSD(T)": "On restricted Hartree–Fock orbitals, in x2c-TZVPPall, plus MP2's change on going to x2c-QZVPPall with added diffuse functions. Hf to Hg instead have cc-pwCVTZ-PP and cc-pwCVQZ-PP, with core potentials. The valence is correlated, with any shells just under it, and the rest is frozen. It isn't extrapolated to a complete basis.", "thermal_terms": "An ideal gas at 1 bar, of rigid rotors with PBE0-D3(BJ)'s unscaled harmonic vibrations. The entropy of modes under about 100 cm⁻¹ is damped by Grimme's formula. Only one conformer counts, so entropies and free energies of floppy molecules are rough. All the methods share these terms, and the spin–orbit shift.", "charges_and_bond_orders": "Intrinsic charges and spin populations come from the DFT code's own form of intrinsic atomic orbitals, and bond orders are Wiberg–Mayer indices in similar orbitals.", "spin_orbit_coupling": "Its shift is that of self-consistent two-component PBE0, in a triple-zeta basis with spin–orbit core potentials on heavy atoms. A light degenerate radical has its first-order lowering instead, and a free F, Cl or Br atom has its hydride's shift plus that lowering (an atom's from the DFT code's built-in PBE atom)."}, "check_against_measurements": "This reaction counts as unchecked, as the check had too few cases like it. On 30 measured transition metals' bond enthalpies (nearly all to F, Cl or methyl, and none of them to Zr or Hf), ωB97M-V is off by a mean of 18 kJ/mol (4.8%), and passes the marks that were set beforehand.", "check_of_the_search": "Of 139 random reactions that were searched again, with 2.5 times the effort and other random starts, 0 of 263 species and 2 of 32 saddles came out over 4 kJ/mol lower. The largest fall in a barrier was 41 kJ/mol (13%). The reaction enthalpies moved by a mean of 0.1 kJ/mol (0.04%). That leaves out 1 whose repeat hadn't ended.", "products_less_reactants": {"enthalpy_at_298_K_kJ_per_mol": {"ωB97M-V": 419.3, "PBE0-D3(BJ)": 420.0, "r²SCAN-D4": 431.8, "ωB97M(2)": 431.2, "CCSD(T)": 423.2}, "agreement": "The 5 values agree on its sign. They span 12 kJ/mol, or 3% of ωB97M-V's.", "its_parts_kJ_per_mol": {"ωB97M-V electronic energy": 430.8, "spin–orbit shift": -0.9, "PBE0-D3(BJ) zero-point energy": -15.9, "heating to 298 K": 5.4}, "PBE0-D3(BJ)_entropy_at_298_K_J_per_mol_K": 174, "ωB97M-V_Gibbs_energy_at_1_bar_kJ_per_mol": {"298 K": 367, "500 K": 332, "700 K": 298}, "D3(BJ)_dispersion's_part_of_PBE0's_value_kJ_per_mol": 7.8}, "the_broken_bond_in_PBE0-D3(BJ)": {"ligand": "OH", "distances_Å": {"Mo–O": 1.909}, "bond_order": 0.81, "relaxed_force_constant_N_per_m": 353, "ligand's_intrinsic_charge_e": -0.42, "ligand's_Bader_charge_e": -0.57, "electronic_energy_to_part_the_unrelaxed_fragments_kJ_per_mol": 453, "their_relaxation_afterwards_kJ_per_mol": {"the rest": -21, "the ligand": 0}}, "ceilings_on_the_rate": {"method": "A rough ceiling, as no path was searched: the equilibrium constant, times the rate at which the two products would rejoin if every collision of hard spheres 5 Å across did so, and at most kT/h. A barrier to rejoining, a change of spin or the need to line up makes the real rate lower, perhaps by powers of ten. It's the forward rate alone, in the high-pressure limit, so a small molecule at a reactor's pressure can be far slower, and a surface far faster. The rates aren't checked against measurements, and an error of 10 kJ/mol changes one 8-fold at 300 °C. The methods share their entropies, whose error can be tenfold too, and isn't in the spread.", "200 °C": {"log10_of_the_rate_per_s": {"ωB97M-V": -27.2, "PBE0-D3(BJ)": -27.3, "r²SCAN-D4": -28.6, "ωB97M(2)": -28.5, "CCSD(T)": -27.6}, "spread_across_methods_in_powers_of_ten": 1.4, "in_ωB97M-V": {"set_by": "the products' parting", "ΔH_kJ_per_mol": 419, "log10_of_the_prefactor_of_exp(−ΔH/RT)_per_s": 19.1}}, "300 °C": {"log10_of_the_rate_per_s": {"ωB97M-V": -19.2, "PBE0-D3(BJ)": -19.2, "r²SCAN-D4": -20.3, "ωB97M(2)": -20.3, "CCSD(T)": -19.5}, "spread_across_methods_in_powers_of_ten": 1.1, "in_ωB97M-V": {"set_by": "the products' parting", "ΔH_kJ_per_mol": 419, "log10_of_the_prefactor_of_exp(−ΔH/RT)_per_s": 19.0}}, "400 °C": {"log10_of_the_rate_per_s": {"ωB97M-V": -13.5, "PBE0-D3(BJ)": -13.6, "r²SCAN-D4": -14.5, "ωB97M(2)": -14.5, "CCSD(T)": -13.8}, "spread_across_methods_in_powers_of_ten": 1.0, "in_ωB97M-V": {"set_by": "the products' parting", "ΔH_kJ_per_mol": 418, "log10_of_the_prefactor_of_exp(−ΔH/RT)_per_s": 18.9}}}, "species": [{"species": "Mo(NtBu)2(OH)2", "name": "bis(tert-butylimido)dihydroxomolybdenum", "formula": "C8H20MoN2O2", "spin": "singlet", "starts_relaxed": {"by the learned potential": 48, "by DFT, until clearly higher": 2}, "in_PBE0-D3(BJ)": {"bonds_to_the_centre": [{"ligand": "NtBu", "count": 2, "distances_Å": {"Mo–N": 1.726}, "bond_order": 1.85, "relaxed_force_constant_N_per_m": 692, "ligand's_intrinsic_charge_e": -0.36}, {"ligand": "OH", "count": 2, "distances_Å": {"Mo–O": 1.909}, "bond_order": 0.81, "relaxed_force_constant_N_per_m": 353, "ligand's_intrinsic_charge_e": -0.42}], "angles_degrees": {"N–Mo–N": [112], "N–Mo–O": [107, 109], "O–Mo–O": [114]}, "centre's_charge_e": {"intrinsic": 1.56, "Bader": 2.44}, "dipole_moment_D": 2.21, "highest_filled_level_eV": -6.81, "orbital_gap_eV": 5.97, "zero_point_energy_kJ_per_mol": 736.4, "entropy_at_298_K_J_per_mol_K": 558, "strongest_harmonic_infrared_bands_[cm⁻¹,km/mol]": [[670, 507], [1276, 416], [1332, 126], [3051, 138], [3913, 240]], "atoms_Å": "Mo 0.000 0.000 0.000; C -2.296 -0.620 -2.998; C -2.672 -0.083 -1.619; C -3.444 1.228 -1.759; C -3.511 -1.105 -0.857; N -1.465 0.194 -0.892; H -1.677 0.103 -3.531; H -1.733 -1.550 -2.905; H -3.195 -0.814 -3.588; H -2.841 1.970 -2.284; H -3.702 1.627 -0.777; H -4.367 1.067 -2.320; H -2.970 -2.045 -0.754; H -4.446 -1.301 -1.387; H -3.750 -0.735 0.141; C 1.542 -3.654 0.872; C 0.196 -3.089 0.419; C -0.885 -3.425 1.445; C -0.173 -3.653 -0.951; N 0.322 -1.661 0.339; H 1.820 -3.238 1.841; H 1.488 -4.741 0.960; H 2.322 -3.403 0.152; H -0.629 -3.002 2.417; H -1.847 -3.015 1.135; H -0.984 -4.508 1.550; H -1.132 -3.255 -1.283; H -0.247 -4.742 -0.908; H 0.584 -3.385 -1.689; O -0.186 0.885 1.682; H -0.863 1.559 1.754; O 1.409 0.686 -1.090; H 2.240 0.208 -1.090"}}, {"species": "Mo(NtBu)2(OH)", "name": "bis(tert-butylimido)(hydroxo)molybdenum", "formula": "C8H19MoN2O", "spin": "doublet", "⟨S²⟩_in_ωB97M-V": 0.761, "starts_relaxed": {"by the learned potential": 40, "by DFT, until clearly higher": 2}, "in_PBE0-D3(BJ)": {"bonds_to_the_centre": [{"ligand": "NtBu", "count": 2, "distances_Å": {"Mo–N": 1.733}, "bond_order": 1.89, "relaxed_force_constant_N_per_m": 673, "ligand's_intrinsic_charge_e": -0.38}, {"ligand": "OH", "count": 1, "distances_Å": {"Mo–O": 1.916}, "bond_order": 0.78, "relaxed_force_constant_N_per_m": 330, "ligand's_intrinsic_charge_e": -0.46}], "angles_degrees": {"N–Mo–N": [113], "N–Mo–O": [119, 120]}, "centre's_charge_e": {"intrinsic": 1.22, "Bader": 1.98}, "centre's_intrinsic_spin_population": 1.13, "dipole_moment_D": 1.57, "highest_filled_level_eV": -5.98, "orbital_gap_eV": 3.83, "zero_point_energy_kJ_per_mol": 698.1, "entropy_at_298_K_J_per_mol_K": 549, "strongest_harmonic_infrared_bands_[cm⁻¹,km/mol]": [[572, 126], [1268, 354], [3050, 147], [3136, 158], [3931, 157]], "atoms_Å": "Mo 0.000 0.000 0.000; C 3.545 1.503 -0.185; C 3.009 0.251 -0.874; C 2.945 0.465 -2.386; C 3.897 -0.950 -0.551; N 1.683 -0.038 -0.410; H 3.542 1.370 0.898; H 2.923 2.366 -0.426; H 4.567 1.712 -0.507; H 2.553 -0.425 -2.880; H 3.942 0.675 -2.780; H 2.292 1.307 -2.623; H 3.923 -1.125 0.525; H 4.918 -0.772 -0.898; H 3.513 -1.848 -1.037; C -0.146 3.544 -1.110; C -0.624 3.045 0.252; C -2.061 3.500 0.503; C 0.293 3.562 1.358; N -0.591 1.608 0.252; H -0.786 3.156 -1.905; H -0.171 4.635 -1.145; H 0.875 3.211 -1.299; H -2.721 3.124 -0.281; H -2.121 4.590 0.516; H -2.416 3.121 1.462; H -0.034 3.186 2.328; H 0.279 4.653 1.385; H 1.317 3.227 1.189; O -1.157 -1.343 -0.727; H -2.074 -1.219 -0.970"}}, {"species": "OH", "name": "hydroxyl radical", "formula": "HO", "smiles": "[OH]", "spin": "doublet", "⟨S²⟩_in_ωB97M-V": 0.753}], "run_times": ["search over shapes, conformers and spins, with the learned potential OrbMol-v2, 3 runs (2 to 33 atoms): 14 to 558 s each on 4 vCPUs (AMD EPYC, Intel Xeon).", "PBE0-D3(BJ) relaxations and vibrations, in the DFT code, 2 runs (31 to 33 atoms): 608 to 1,093 s each on 16 vCPUs (AMD EPYC).", "single points in four functionals, with PBE0's charges and bond orders, in the DFT code, 2 runs (31 to 33 atoms): 239 to 297 s each on 16 vCPUs (AMD EPYC).", "PBE0-D3(BJ) relaxations and vibrations, in the DFT code (2 atoms): 5 s on 4 vCPUs (AMD EPYC).", "single points in four functionals, with PBE0's charges and bond orders, in the DFT code (2 atoms): 8 s on 4 vCPUs (AMD EPYC).", "PBE0 single points without and with spin–orbit coupling, in the DFT code (33 atoms): 31 s on 16 vCPUs (AMD EPYC).", "CCSD(T) in a triple-zeta basis, and MP2 in a quadruple-zeta one, in the DFT code, 2 runs (31 to 33 atoms): 73 to 248 s each on one H200.", "PBE0 single points without and with spin–orbit coupling, in the DFT code (31 atoms): 281 s on 8 vCPUs (AMD EPYC).", "PBE0 single points without and with spin–orbit coupling, in the DFT code (2 atoms): 4 s on 4 vCPUs (AMD EPYC).", "CCSD(T) in a triple-zeta basis, and MP2 in a quadruple-zeta one, in the DFT code (2 atoms): 3 s on 4 vCPUs (AMD EPYC).", "PBE0-D3(BJ) single points of the two unrelaxed fragments, in the DFT code (31 atoms): 39 s on 8 vCPUs (AMD EPYC)."]}